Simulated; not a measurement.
{"series": "Ions by the loss of H from SnH2Brₙ, in the gas", "what_changes": "the number of Br ligands, n", "about": "These values are gathered from the members' own records, and the series may have further members that aren't given here. A pair of members is compared in the methods that have both. The methods disagree on it if two put it in opposite orders, each by more than any stated margin, and it's otherwise too close to tell if one is within that margin. Signs are counted likewise. A percentage is null where the mean size is within the margin. Agreement between methods doesn't show that they're right.", "quantities": [{"quantity": "the threshold at 0 K of dissociative attachment, with the electron on what is lost, in eV", "methods_and_checks": ["A threshold is the least energy that an electron has to bring for the parts at rest, with no barrier or resonance calculated, and a negative one means that the step gives out energy. Single points in PySCF, in a triple-zeta basis with diffuse functions (quadruple zeta for CCSD(T)), on ωB97X-D3(BJ) structures, with a shared spin–orbit shift and, unless the value is vertical, zero-point energy. A member may never have been made. Each ion has the lowest form that any start reached. Other isomers weren't searched for, and may lie lower. Thresholds of attachment aren't checked against measurements."], "members": [{"member": "e⁻ + SnH2 → SnH + H⁻", "ωB97M-V": 1.82, "PBE0-D3(BJ)": 1.91, "r²SCAN-D4": 1.84, "B2GP-PLYP-D3(BJ)": 1.99, "CCSD(T)": 1.86}, {"member": "e⁻ + SnH2Br → SnHBr + H⁻", "ωB97M-V": 0.85, "PBE0-D3(BJ)": 1.0, "r²SCAN-D4": 1.01, "B2GP-PLYP-D3(BJ)": 0.96, "CCSD(T)": 0.84}, {"member": "e⁻ + SnH2Br2 → SnHBr2 + H⁻", "ωB97M-V": 2.22, "PBE0-D3(BJ)": 2.26, "r²SCAN-D4": 2.14, "B2GP-PLYP-D3(BJ)": 2.37, "CCSD(T)": 2.29}], "agreement": {"margin": 0.05, "all methods": {"on_each_member's_sign": {"agree": 3, "disagree": 0}, "on_each_pair's_order": {"agree": 3, "disagree": 0}}, "PBE0-D3(BJ) against ωB97M-V": {"on_each_member's_sign": {"agree": 3, "disagree": 0}, "on_each_pair's_order": {"agree": 3, "disagree": 0}, "mean_difference": 0.0933, "mean_absolute_difference_as_percent_of_the_mean_size": 5.7, "mean_absolute_difference_in_changes_between_members_as_percent_of_their_mean_size": 8.0}, "r²SCAN-D4 against ωB97M-V": {"on_each_member's_sign": {"agree": 3, "disagree": 0}, "on_each_pair's_order": {"agree": 3, "disagree": 0}, "mean_difference": 0.0333, "mean_absolute_difference_as_percent_of_the_mean_size": 5.3, "mean_absolute_difference_in_changes_between_members_as_percent_of_their_mean_size": 17.5}, "B2GP-PLYP-D3(BJ) against ωB97M-V": {"on_each_member's_sign": {"agree": 3, "disagree": 0}, "on_each_pair's_order": {"agree": 3, "disagree": 0}, "mean_difference": 0.143, "mean_absolute_difference_as_percent_of_the_mean_size": 8.8, "mean_absolute_difference_in_changes_between_members_as_percent_of_their_mean_size": 4.4}, "CCSD(T) against ωB97M-V": {"on_each_member's_sign": {"agree": 3, "disagree": 0}, "on_each_pair's_order": {"agree": 3, "disagree": 0}, "mean_difference": 0.0333, "mean_absolute_difference_as_percent_of_the_mean_size": 2.5, "mean_absolute_difference_in_changes_between_members_as_percent_of_their_mean_size": 5.8}}}, {"quantity": "the threshold at 0 K of dissociative ionisation, in eV", "methods_and_checks": ["A threshold is the least energy that an electron has to bring for the parts at rest, with no barrier or resonance calculated, and a negative one means that the step gives out energy. Single points in PySCF, in a triple-zeta basis with diffuse functions (quadruple zeta for CCSD(T)), on ωB97X-D3(BJ) structures, with a shared spin–orbit shift and, unless the value is vertical, zero-point energy. A member may never have been made. Each ion has the lowest form that any start reached. Other isomers weren't searched for, and may lie lower. The check that follows covers only the members that are marked as within it. On 16 measured thresholds of dissociative ionisation (of halomethanes, three hydrides and three carbonyls), ωB97M-V is off by a mean of 0.25 eV (2.1%), which passes the limit of 3% that was set beforehand, as do its trends."], "members": [{"member": "e⁻ + SnH2 → SnH⁺ + H + 2 e⁻", "ωB97M-V": 9.85, "PBE0-D3(BJ)": 9.85, "r²SCAN-D4": 9.99, "B2GP-PLYP-D3(BJ)": 9.76, "CCSD(T)": 9.89}, {"member": "e⁻ + SnH2Br → SnHBr⁺ + H + 2 e⁻", "ωB97M-V": 10.54, "PBE0-D3(BJ)": 10.42, "r²SCAN-D4": 10.49, "B2GP-PLYP-D3(BJ)": 10.39, "CCSD(T)": 10.56}, {"member": "e⁻ + SnH2Br2 → SnHBr2⁺ + H + 2 e⁻", "ωB97M-V": 10.94, "PBE0-D3(BJ)": 10.81, "r²SCAN-D4": 10.87, "B2GP-PLYP-D3(BJ)": 10.81, "CCSD(T)": 10.96}], "agreement": {"margin": 0.05, "all methods": {"on_each_member's_sign": {"agree": 3, "disagree": 0}, "on_each_pair's_order": {"agree": 3, "disagree": 0}}, "PBE0-D3(BJ) against ωB97M-V": {"on_each_member's_sign": {"agree": 3, "disagree": 0}, "on_each_pair's_order": {"agree": 3, "disagree": 0}, "mean_difference": -0.0833, "mean_absolute_difference_as_percent_of_the_mean_size": 0.8, "mean_absolute_difference_in_changes_between_members_as_percent_of_their_mean_size": 11.9}, "r²SCAN-D4 against ωB97M-V": {"on_each_member's_sign": {"agree": 3, "disagree": 0}, "on_each_pair's_order": {"agree": 3, "disagree": 0}, "mean_difference": 0.00667, "mean_absolute_difference_as_percent_of_the_mean_size": 0.8, "mean_absolute_difference_in_changes_between_members_as_percent_of_their_mean_size": 19.3}, "B2GP-PLYP-D3(BJ) against ωB97M-V": {"on_each_member's_sign": {"agree": 3, "disagree": 0}, "on_each_pair's_order": {"agree": 3, "disagree": 0}, "mean_difference": -0.123, "mean_absolute_difference_as_percent_of_the_mean_size": 1.2, "mean_absolute_difference_in_changes_between_members_as_percent_of_their_mean_size": 5.5}, "CCSD(T) against ωB97M-V": {"on_each_member's_sign": {"agree": 3, "disagree": 0}, "on_each_pair's_order": {"agree": 3, "disagree": 0}, "mean_difference": 0.0267, "mean_absolute_difference_as_percent_of_the_mean_size": 0.3, "mean_absolute_difference_in_changes_between_members_as_percent_of_their_mean_size": 1.8}}}, {"quantity": "the threshold at 0 K of dissociative attachment, with the electron on what remains, in eV", "methods_and_checks": ["A threshold is the least energy that an electron has to bring for the parts at rest, with no barrier or resonance calculated, and a negative one means that the step gives out energy. Single points in PySCF, in a triple-zeta basis with diffuse functions (quadruple zeta for CCSD(T)), on ωB97X-D3(BJ) structures, with a shared spin–orbit shift and, unless the value is vertical, zero-point energy. A member may never have been made. Each ion has the lowest form that any start reached. Other isomers weren't searched for, and may lie lower. Thresholds of attachment aren't checked against measurements."], "members": [{"member": "e⁻ + SnH2 → SnH⁻ + H", "ωB97M-V": 1.5, "PBE0-D3(BJ)": 1.28, "r²SCAN-D4": 1.2, "B2GP-PLYP-D3(BJ)": 1.41, "CCSD(T)": 1.41}, {"member": "e⁻ + SnH2Br → SnHBr⁻ + H", "ωB97M-V": 0.13, "PBE0-D3(BJ)": 0.07, "r²SCAN-D4": 0.1, "B2GP-PLYP-D3(BJ)": 0.03, "CCSD(T)": 0.07}, {"member": "e⁻ + SnH2Br2 → SnHBr2⁻ + H", "ωB97M-V": -0.31, "PBE0-D3(BJ)": -0.37, "r²SCAN-D4": -0.36, "B2GP-PLYP-D3(BJ)": -0.42, "CCSD(T)": -0.32}], "agreement": {"margin": 0.05, "all methods": {"on_each_member's_sign": {"agree": 2, "disagree": 0, "too_close_to_tell": 1}, "on_each_pair's_order": {"agree": 3, "disagree": 0}}, "PBE0-D3(BJ) against ωB97M-V": {"on_each_member's_sign": {"agree": 3, "disagree": 0}, "on_each_pair's_order": {"agree": 3, "disagree": 0}, "mean_difference": -0.113, "mean_absolute_difference_as_percent_of_the_mean_size": 17.5, "mean_absolute_difference_in_changes_between_members_as_percent_of_their_mean_size": 8.8}, "r²SCAN-D4 against ωB97M-V": {"on_each_member's_sign": {"agree": 3, "disagree": 0}, "on_each_pair's_order": {"agree": 3, "disagree": 0}, "mean_difference": -0.127, "mean_absolute_difference_as_percent_of_the_mean_size": 19.6, "mean_absolute_difference_in_changes_between_members_as_percent_of_their_mean_size": 14.9}, "B2GP-PLYP-D3(BJ) against ωB97M-V": {"on_each_member's_sign": {"agree": 2, "disagree": 0, "too_close_to_tell": 1}, "on_each_pair's_order": {"agree": 3, "disagree": 0}, "mean_difference": -0.1, "mean_absolute_difference_as_percent_of_the_mean_size": 15.5, "mean_absolute_difference_in_changes_between_members_as_percent_of_their_mean_size": 1.1}, "CCSD(T) against ωB97M-V": {"on_each_member's_sign": {"agree": 3, "disagree": 0}, "on_each_pair's_order": {"agree": 3, "disagree": 0}, "mean_difference": -0.0533, "mean_absolute_difference_as_percent_of_the_mean_size": 8.2, "mean_absolute_difference_in_changes_between_members_as_percent_of_their_mean_size": 4.4}}}]}